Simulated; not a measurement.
{"formula": "Cs2PaBr5F", "space_group": "I4mm", "property": "band gap", "method": {"name": "HSE06, without phonons or spin–orbit coupling", "program": "dft", "known_error": "We have no test on such magnets, and in our tests on four magnetic dioxides of actinides HSE06 missed the measured gap by 0.3 eV on average."}, "notes": ["Spin–orbit coupling, which is left out, splits a partly filled f shell, and may change this gap markedly.", "Coordinates of k are in the reciprocal axes of the conventional cell.", "The remaining notes are on the crystal's structure and ground state.", "Few compounds of Pa have been made, so a missing competing phase is likelier than usual.", "A partly filled 5f shell has several states in r²SCAN, and a calculation can end in one that is up to 0.1 eV per atom above the lowest, with another gap and another ranking of the magnetic orders.", "r²SCAN puts the filled 5f levels of protactinium too high and the empty ones too low, so the real gap may be much wider than r²SCAN's, as it was by 1.5 to 2 eV in our tests of three dioxides.", "r²SCAN+rVV10 can choose the wrong magnetic order, or give one to a crystal that really has none."], "caution": "The crystal's structure or ground state is in some doubt; see the notes after the results.", "structure": {"cell": {"a": 7.875, "c": 10.557}, "sites": [["Cs", "4b", 0, 0.5, 0], ["Pa", "2a", 0, 0, 0.245], ["Br", "2a", 0, 0, 0.5095], ["Br", "8c", 0.2534, 0.2534, 0.2509], ["F", "2a", 0, 0, 0.0477]], "relaxed_in": "r²SCAN+rVV10", "starting_structure": "a calculated one from the Alexandria database"}, "values": {"band_gap_eV": 3.32, "gap_type": "direct", "valence_top_at": "zone-boundary point k = (0.5, 0, 0.5)", "conduction_bottom_at": "zone-boundary point k = (0.5, 0, 0.5)", "least_direct_gap_eV": 3.32, "band_gap_with_spin_orbit_eV": null, "sizes_of_the_largest_moments_within_atomic_spheres_μB": {"Pa": 0.76}}, "ground_state": {"method": "r²SCAN+rVV10", "program": "dft", "energy_above_hull_meV_per_atom": 39, "band_gap_eV": 1.25, "band_gap_with_spin_orbit_eV": 1.0, "magnetic_order": "ferromagnetic", "kind_of_order_is_decided_in_this_method": false}, "notes_on_the_results": {"notes": ["Both edges belong to the majority spin.", "The valence bands are as high at the zone-boundary point k = (0.5, 0.5, 0.5), to within 0.01 eV.", "HSE06 with spin–orbit coupling isn't set up here for magnets. The change that the coupling makes in r²SCAN+rVV10 would leave a gap of 3.07 eV, but what it does to this partly filled shell there needn't hold in HSE06.", "The remaining notes are on the crystal's structure and ground state.", "The ground state's moments on protactinium are the spins alone, without the orbital moments that spin–orbit coupling brings. The real moments on protactinium, and their order, may be quite different, or they may vanish.", "The magnetic order is undecided, since the lowest states are too close to rank with confidence. The spins lie 7.7 Å or more apart and hardly couple, so they would be paramagnetic at all but the lowest temperatures.", "The gap depends on the order: in r²SCAN+rVV10 and on the same k-points, another state, with opposed spins and no net moment, has a gap that is 0.06 eV wider."]}, "run_times": {"this_property": ["HSE06 single point with band energies, 2 runs (9 atoms, 3×3×3 k-mesh, bands at 4 k-points, spin-polarised): 2.0 to 4.4 min each on 16 vCPUs (Intel Xeon).", "PBEsol+U single point, 2 runs (9 atoms, 2×2×2 k-mesh, spin-polarised): 11 to 12 s each on 4 vCPUs (Intel Xeon).", "PBEsol+U search for the lowest filling of the orbitals (9 atoms, 2×2×2 k-mesh, spin-polarised, light settings): 10 s on 4 vCPUs (Intel Xeon).", "Together these used 1.8 vCPU-hours."]}}